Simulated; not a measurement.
{"material": "amorphous Ti₅₈La₂₂Ge₂₀ oxide", "family": "optical oxide films and glasses", "design": {"base": "Ti", "second": "La", "second_percent": 22, "third": "Ge", "third_percent": 20, "fourth": null, "fourth_percent": 0}, "nominal_atomic_percent": {"Ge": 6.92, "La": 7.61, "O": 65.4, "Ti": 20.07}, "method": "One cell of this glass, which learned potentials quenched from the melt and DFT then relaxed. One cell's values scatter about the glass's. Springs kept the hot anions from pairing. So fast a quench leaves more disorder than a real glass has, and the composition may really crystallise or unmix. VASP then calculated the cells in r²SCAN+rVV10 at one k-point, without spin. A cell counts as relaxed if no force is over 0.15 eV/Å. A learned potential proposes how the ions follow a strain or a field, and directions in which it slides are pinned. That can leave one cell's modulus a fifth too high. The moduli are Voigt's averages, an upper bound. Neighbours are counted within 1.32 times the cation's usual distance to its three nearest anions, and their means are over the cations. The mean bond length averages each kind of bond's median. The formation energy is from the elements' crystals and molecules, whose runs had their own cutoff and k-meshes, with no correction. The electrons' responses are plain r²SCAN's. The spectrum is of independent electrons on a finer mesh, with the empty bands raised by HSE06's shift. Tauc's line is fitted where α is 30,000 to 200,000 per cm, and no gap is given where it ends well below the cells' lowest transitions. The index is at 633 nm, from ε∞ in a finite field, with that spectrum's dispersion.", "check_against_measurements": {"summary": "Against measurements on dense films and bulk glasses of oxides and oxynitrides, this method's mean error, and its root-mean-square error in a change, were: density 1% low and 5% (45 cases); Young's modulus 18% low and 21% (29 cases); index 1% high and 3% (34 cases); dielectric constant κ 3% low and 37% (76 cases); Tauc gap 13% low and 23% (31 cases, and 1 with no value). Over amorphous materials of all sorts, they were 1% high and 2% for 50 bond lengths, and 1% high and 13% for 53 coordination numbers. No formation energy or thermal conductivity was compared.", "properties": {"density": {"bar": "met", "least_change_taken_as_resolved": "12%"}, "Young's modulus": {"bar": "missed, with an error in a change of 21% (23% among films), against a bar of 11% and 64% for predicting no change", "least_change_taken_as_resolved": "26%"}, "refractive index": {"bar": "missed, with an error in a change of 4.1% among films, against a bar of 3.5% and 19% for predicting no change", "least_change_taken_as_resolved": "7%"}, "dielectric constant κ": {"bar": "missed, with an error in a change of 37% (45% among films), against a bar of 15% and 90% for predicting no change", "least_change_taken_as_resolved": "57%"}, "Tauc gap": {"bar": "missed, with an error in a change of 23%, against a bar of 9% and 39% for predicting no change", "least_change_taken_as_resolved": "26%"}, "mean bond length": {"bar": "missed, with an error in a change of 2.7% among films, against a bar of 2% and 22% for predicting no change", "least_change_taken_as_resolved": "4%"}, "mean coordination number": {"bar": "missed, with an error in a change of 13% (15% among films), against a bar of 10% and 69% for predicting no change", "least_change_taken_as_resolved": "17%"}}}, "atoms_in_the_cell": {"Ge": 7, "La": 8, "O": 66, "Ti": 20}, "density_g_per_cm3": 4.629, "youngs_modulus_gpa": 107.161, "mean_coordination": 5.629, "mean_bond_length_angstrom": 2.078, "formation_energy_ev_per_atom": -3.13, "static_dielectric_constant": 19.667, "refractive_index": 2.148, "tauc_gap_ev": 4.344, "bulk_modulus_gpa": 100.29, "shear_modulus_gpa": 40.532, "electronic_dielectric_constant": 4.412, "hse06_gap_between_levels_at_gamma_ev": 4.491, "failures": [], "structure_from_the_learned_potential": {"cubic_cell_side_angstrom": 10.932, "positions_angstrom": {"Ge": [[2.974, 3.984, 2.559], [7.767, 8.666, 7.829], [7.174, 4.291, 2.745], [5.149, 5.241, 0.451], [3.247, 5.39, 5.581], [9.793, 5.175, 4.32], [9.122, 8.112, 4.001]], "La": [[4.863, 1.528, 0.906], [5.059, 6.635, 8.622], [10.798, 3.675, 0.019], [8.583, 6.672, 0.717], [6.09, 6.819, 5.017], [2.979, 8.457, 0.373], [0.847, 10.354, 5.547], [6.154, 3.16, 6.332]], "O": [[5.344, 0.344, 7.839], [6.874, 8.88, 9.264], [7.699, 1.448, 6.991], [9.329, 3.034, 9.017], [1.07, 9.685, 10.249], [1.832, 8.144, 2.561], [4.875, 8.26, 6.814], [6.431, 0.275, 10.537], [9.417, 8.711, 10.422], [7.185, 7.089, 7.204], [0.815, 7.013, 9.227], [1.439, 4.255, 9.076], [3.45, 8.376, 8.973], [6.627, 4.458, 4.388], [7.714, 4.587, 7.466], [6.448, 5.609, 1.806], [10.576, 5.698, 7.054], [1.052, 9.192, 7.664], [8.849, 4.921, 2.829], [10.031, 3.716, 5.188], [4.503, 6.793, 0.06], [4.825, 5.243, 6.428], [1.845, 4.474, 6.319], [8.548, 4.172, 0.244], [4.153, 4.46, 9.884], [3.341, 4.082, 4.303], [4.998, 1.042, 5.352], [2.825, 10.483, 3.9], [6.497, 5.373, 10.153], [3.767, 6.727, 4.453], [6.952, 2.677, 2.108], [2.621, 2.418, 10.857], [2.693, 6.569, 7.147], [9.953, 0.187, 6.883], [4.487, 3.959, 1.518], [7.415, 8.24, 3.574], [3.432, 2.089, 2.79], [9.981, 7.604, 2.603], [6.228, 0.153, 2.444], [5.215, 9.242, 4.511], [0.133, 1.344, 9.842], [3.343, 10.248, 6.641], [10.909, 5.918, 0.875], [7.039, 8.72, 0.994], [8.635, 10.833, 1.295], [6.583, 2.667, 9.244], [4.108, 2.868, 7.706], [4.462, 8.678, 2.245], [9.445, 8.186, 7.796], [0.5, 1.546, 4.37], [1.052, 0.615, 1.414], [7.238, 9.745, 6.483], [8.923, 6.578, 5.06], [2.112, 8.416, 5.324], [9.617, 9.507, 4.868], [8.96, 5.868, 9.305], [8.294, 0.955, 4.237], [8.561, 0.179, 9.167], [2.544, 1.117, 8.765], [9.693, 2.18, 2.065], [0.472, 5.704, 3.934], [2.486, 5.632, 2.022], [0.255, 2.312, 7.227], [2.446, 1.659, 5.842], [1.256, 3.41, 2.207], [3.393, 10.757, 0.216]], "Ti": [[0.765, 2.959, 5.751], [8.832, 6.038, 7.556], [6.121, 9.297, 2.556], [7.828, 4.117, 9.522], [8.096, 1.181, 2.448], [2.752, 8.536, 7.349], [10.911, 8.597, 9.182], [6.812, 0.905, 8.872], [0.446, 1.813, 2.583], [5.199, 9.922, 6.206], [9.94, 1.433, 8.483], [1.183, 5.673, 7.909], [3.478, 1.157, 4.36], [1.767, 0.499, 10.63], [3.606, 1.135, 7.381], [3.136, 8.509, 3.837], [2.993, 3.235, 9.285], [7.966, 9.892, 10.786], [0.874, 6.498, 2.339], [8.461, 0.201, 5.898]]}}, "structure_relaxed_by_dft": {"cubic_cell_side_angstrom": 10.923, "positions_angstrom": {"Ge": [[2.974, 3.98, 2.553], [7.775, 8.661, 7.803], [7.175, 4.288, 2.739], [5.142, 5.262, 0.462], [3.236, 5.398, 5.584], [9.801, 5.157, 4.324], [9.123, 8.098, 4.003]], "La": [[4.866, 1.519, 0.913], [5.081, 6.654, 8.608], [10.77, 3.652, 0.027], [8.591, 6.666, 0.725], [6.083, 6.806, 4.995], [2.974, 8.44, 0.363], [0.841, 10.34, 5.552], [6.117, 3.158, 6.333]], "O": [[5.338, 0.356, 7.824], [6.88, 8.848, 9.25], [7.688, 1.455, 6.972], [9.312, 3.035, 9.005], [1.07, 9.677, 10.242], [1.835, 8.133, 2.555], [4.865, 8.261, 6.791], [6.419, 0.258, 10.519], [9.416, 8.704, 10.4], [7.182, 7.086, 7.176], [0.827, 7.011, 9.215], [1.405, 4.251, 9.077], [3.448, 8.357, 8.956], [6.624, 4.44, 4.39], [7.676, 4.586, 7.476], [6.45, 5.622, 1.815], [10.556, 5.672, 7.045], [1.063, 9.203, 7.663], [8.855, 4.913, 2.83], [10.031, 3.692, 5.195], [4.545, 6.837, 0.07], [4.824, 5.239, 6.429], [1.843, 4.459, 6.339], [8.536, 4.18, 0.256], [4.1, 4.526, 9.888], [3.315, 4.08, 4.311], [4.992, 1.032, 5.327], [2.832, 10.478, 3.903], [6.479, 5.342, 10.141], [3.764, 6.729, 4.438], [6.947, 2.672, 2.094], [2.636, 2.415, 10.843], [2.689, 6.556, 7.132], [9.933, 0.173, 6.89], [4.494, 3.961, 1.515], [7.419, 8.229, 3.565], [3.432, 2.096, 2.785], [9.996, 7.594, 2.604], [6.228, 0.146, 2.432], [5.238, 9.233, 4.497], [0.117, 1.34, 9.841], [3.34, 10.246, 6.643], [10.909, 5.904, 0.868], [7.053, 8.712, 0.997], [8.639, 10.839, 1.267], [6.552, 2.665, 9.261], [4.091, 2.863, 7.738], [4.448, 8.677, 2.245], [9.453, 8.172, 7.774], [0.535, 1.54, 4.376], [1.046, 0.625, 1.416], [7.23, 9.745, 6.469], [8.93, 6.569, 5.06], [2.106, 8.408, 5.322], [9.613, 9.501, 4.867], [8.941, 5.866, 9.301], [8.308, 0.953, 4.214], [8.545, 0.17, 9.149], [2.504, 1.078, 8.77], [9.683, 2.196, 2.066], [0.496, 5.681, 3.936], [2.496, 5.632, 2.019], [0.258, 2.302, 7.237], [2.45, 1.662, 5.872], [1.252, 3.401, 2.192], [3.385, 10.75, 0.222]], "Ti": [[0.777, 2.957, 5.76], [8.817, 6.025, 7.549], [6.118, 9.283, 2.551], [7.814, 4.11, 9.516], [8.099, 1.184, 2.428], [2.756, 8.525, 7.325], [10.91, 8.597, 9.16], [6.802, 0.91, 8.869], [0.441, 1.814, 2.59], [5.194, 9.929, 6.179], [9.93, 1.429, 8.472], [1.169, 5.666, 7.911], [3.457, 1.172, 4.363], [1.762, 0.493, 10.624], [3.574, 1.124, 7.407], [3.13, 8.503, 3.822], [2.988, 3.272, 9.289], [7.963, 9.874, 10.768], [0.872, 6.486, 2.337], [8.454, 0.211, 5.885]]}}, "run_times": ["melt and quench on the learned potential PET-MAD-S 1.6 (with VASP's single points, to correct its pressure), 6 runs (96 to 104 atoms): 8,618 to 12,144 s each on 4 vCPUs (AMD EPYC).", "r²SCAN+rVV10 relaxation in VASP, 6 runs (96 to 104 atoms): 813 to 2,194 s each on 16 vCPUs (AMD EPYC, Intel Xeon).", "r²SCAN response to a field in VASP, 4 runs (101 to 104 atoms): 1,683 to 4,493 s each on 16 vCPUs (AMD EPYC, Intel Xeon).", "r²SCAN+rVV10 force constants in VASP, 4 runs (101 to 104 atoms): 1,426 to 2,456 s each on 16 vCPUs (AMD EPYC).", "r²SCAN+rVV10 elastic constants in VASP, 6 runs (96 to 104 atoms): 2,284 to 3,742 s each on 16 vCPUs (AMD EPYC).", "HSE06 levels in VASP, 4 runs (101 to 104 atoms): 252 to 479 s each on 16 vCPUs (AMD EPYC, Intel Xeon).", "r²SCAN optical spectrum in VASP, 4 runs (101 to 104 atoms): 757 to 1,482 s each on 16 vCPUs (AMD EPYC)."]}